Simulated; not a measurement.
{"formula": "CsPt2Se3", "space_group": "R-3m", "property": "refractive index and optical absorption", "method": {"name": "r²SCAN+rVV10 by independent particles, moved to HSE06's gap, without excitons, local fields, phonons or spin–orbit coupling", "program": "dft", "known_error": "In our tests on 54 crystals with direct gaps over 1.2 eV, it missed the refractive index measured below the gap by 3% on average, while Abbe numbers were about a quarter too high, and absorption near the edge was often only half the measured."}, "notes": ["If p, d or f levels of Pt form a band edge, spin–orbit coupling mixes them, which can brighten a weak or forbidden transition, though not one that parity forbids, and can shrink the spread between polarisations.", "The onsets share the error of HSE06's gap. In our tests on nine compounds of Pd, Pt or Ir without moments, none an oxide, fluoride or chloride, HSE06 missed the measured gap by 0.3 eV on average, either way.", "Coordinates of k are in the reciprocal axes of the conventional cell.", "The remaining notes are on the crystal's structure and ground state.", "The gap in r²SCAN+rVV10 is typically 20 to 30% too narrow, by our tests.", "With spin–orbit coupling a gap in r²SCAN+rVV10 is usually too narrow, so it needn't be nearer the real one than the gap without."], "caution": "Some of these results are doubtful; see the notes after them.", "values": {"refractive_index_at_long_wavelengths": 2.9, "electronic_permittivity": 8.42, "refractive_index_at_589_nm": 3.86, "refractive_index_at_589_nm_by_polarisation": {"across c": 4.33, "along c": 2.7}, "birefringence_at_long_wavelengths": 0.623, "birefringence_at_589_nm": 1.635, "abbe_number": null, "onset_of_direct_absorption_at_1_per_μm_eV": 1.84, "onset_above_band_gap_eV": 0.08, "onset_of_direct_absorption_at_10_per_μm_eV": 2.06, "direct_absorption_at_589_nm_per_μm": 13, "efficiency_of_an_ideal_solar_cell_0.5_μm_thick_by_direct_absorption_percent": 25.3}, "structure": {"cell": {"a": 7.399, "c": 21.166}, "sites": [["Cs", "6c", 0, 0, 0.1995], ["Pt", "3a", 0, 0, 0], ["Pt", "9e", 0.5, 0, 0], ["Se", "18h", 0.1624, 0.8376, 0.6075]], "relaxed_in": "r²SCAN+rVV10", "starting_structure": "a calculated one from the Materials Project"}, "ground_state": {"method": "r²SCAN+rVV10", "program": "dft", "energy_above_hull_meV_per_atom": 0, "magnetic_order": "none"}, "notes_on_the_results": {"notes": ["Every transition is moved up by 0.57 eV, which makes the least direct gap 1.76 eV, as in HSE06. That is also its band gap.", "The transition across r²SCAN+rVV10's least direct gap, at the zone-boundary point k = (0, 0.5, 1), is weak: its Kane energy 2|p|²/m is 0.25 eV, as a mean over polarisations (0.05 across c and 0.64 along c). The first transition at that point whose mean Kane energy is 1 eV or more lies 0.32 eV higher.", "Some polarisation reaches 1 per μm at 1.77 eV, and at 1.93 eV all of them do, a spread of 0.16 eV. By axis, it is first reached at 1.93 eV across c and 1.77 eV along c.", "Up to 9 eV, the mean ε₂, smoothed, has peaks of 6.8 at 2.3 eV, 11 at 3.0 eV, 7.3 at 6.6 eV and 6.6 at 7.3 eV.", "Light of 589 nm lies above the direct gap, so the index there is the real part of a complex one, which we haven't tested and which can change fast with the wavelength. The mean index doesn't rise from 656 nm to 486, where it is 3.56 and 3.30, so it has no Abbe number.", "Sunlight (AM1.5G) offers 20.7 mA/cm² above the band gap of 1.76 eV, of which a film 500 nm thick on a mirror, with no reflection at its front, absorbs 18.8. With only the radiative loss of a perfect absorber with that gap, a film's efficiency would be 25.3%.", "Spin–orbit coupling, which is left out, narrows the least direct gap by 0.17 eV, and may move the onsets by as much."]}, "run_times": {"this_property": ["HSE06 single point (12 atoms, 4×4×4 k-mesh): 18 s on 16 vCPUs (AMD EPYC).", "r²SCAN+rVV10 single point with independent-particle optics, 2 runs (12 atoms, 4×4×4 k-mesh): 37 s (1 k-point for the optics, 39 empty bands) and 15 min (80 empty bands) on 4 vCPUs (AMD EPYC).", "Together these used 65 vCPU-minutes."]}}